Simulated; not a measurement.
{"material": "amorphous SiO₂/largely crystalline HfO₂ with an oxide layer of 50% Ge and 50% Ti", "family": "dipole layers between amorphous silica and largely crystalline hafnia", "design": {"dopant": "Ge", "codopant": "Ti", "share": 50}, "added_cations_1e14_per_cm2": {"Ge": 3.63, "Ti": 3.63}, "method": "Learned potentials made this structure. NEP89 quenched the two films, and PET-MAD relaxed them, and then, with every mass set to 25 u, melted the middle of the stack at 5000 K, held it at 3200 K for 4.5 ps, cooled it to 1400 K in 9 ps and then to 100 K, and relaxed it. r²SCAN at 500 eV (PAW, Γ point, dipole correction) then relaxed it for up to 12 steps, towards 0.12 eV/Å. Atoms tagged 0 stayed where the potentials put them, and those tagged 2 moved as one body. The undoped stacks' and crystalline oxides' values were calculated beforehand in the DFT code, with the same PAW files. A threshold shift is the vacuum step of a blank, which is the same stack with a layer of HfO₂, less this stack's.", "check_against_measurements": "This method missed its check: for six elements, differences between mean shifts were 0.32 V off, where 0.25 was allowed and predicting no change gives 0.44. That supports a large change's direction, and not its size. The other quantities are unchecked. No measured shift was compared for Ge. Measured with Ti alone, in other stacks: about +0.25 V for 1 nm of its oxide (Maeng et al., Applied Physics Letters 96, 082905, 2010).", "limits": "There is no silicon channel, gate metal or fixed charge, and the layer was put at the interface by hand. The potentials have no explicit long-range electrostatics. PET-MAD's energies favour large dipoles more than r²SCAN's do, so it probably exaggerates differences between layers. The slab's free faces can set its gap. The melt's height is fixed by an assumed volume for each oxide, which the added thickness mostly repeats.", "note": "This is one small glass. Its step scatters from glass to glass by 0.6 to 1.2 V, depending on the layer, so only the mean of many is a prediction. A state's shares are as the DFT code divides it among the atoms, and another division would give other shares.", "zero_of_the_shifts": "The blank only adds HfO₂ to HfO₂, which should shift nothing, yet its vacuum step lies 0.26 ± 0.05 V from that of the stack with no layer, for an unknown cause. So the zero of these shifts is unsure by about that much, and those from the blank were mostly more negative than the measured ones. This layer's mean shift is negative from the blank and positive from the stack with no layer, so the calculation doesn't show which way it moves a threshold.", "threshold_shift_of_all_cells_V": {"mean": -0.12, "standard_error": 0.07, "cells": 124, "mean_from_the_stack_with_no_layer": 0.134}, "r2SCAN": {"vacuum_step_hafnia_less_silica_eV": -2.108, "slab_gap_eV": 1.304, "highest_filled_state_shares": {"Si": 0.06, "O": 0.94, "Hf": 0.0, "Ge": 0.0, "Ti": 0.0}, "lowest_empty_state_shares": {"Si": 0.0, "O": 0.2, "Hf": 0.02, "Ge": 0.0, "Ti": 0.78}, "threshold_shift_V": 0.582, "largest_force_left_eV_per_angstrom": 0.079, "dopants": {"Ge": {"effective_coordination_number": 3.98, "oxygen_bond_angstrom": 1.755, "share_of_its_oxygens_on_Si": 0.4, "share_of_its_oxygens_on_Hf": 0.4}, "Ti": {"effective_coordination_number": 3.82, "oxygen_bond_angstrom": 1.844, "share_of_its_oxygens_on_Si": 0.14, "share_of_its_oxygens_on_Hf": 0.57}}, "Si_O_Si_bridges": 42, "oxygens_on_one_Si": 12, "O_O_bonds": 0}, "structure_from_the_learned_potentials": {"cell_angstrom": [10.5, 10.5, 29.0], "elements": "Si Si O O Si O Si O Si Si O O O O O O Si O O Si O O Si O O O O O Si O O O O Si O O Si Si O O Si O Si Si O O Si Si O O O O O O Si O O O O O O O Si O O Si O Si Si O O Si O O O Hf Hf O Hf Hf O Hf Hf O O O O O O Hf O O O O O O O O O Hf Hf O O O Hf Hf O O O Hf O O O O Hf O Hf O O Hf Hf O Hf Hf Hf Hf O O O O O Hf O Hf O O O O O Hf O O O Hf O O Ge O Ge O Ge Ti O O O O O O O Ti O Ti O O Ge O O Ti", "tags": "101011110001111000100001101100000001100111100011101010011100011000010001112212221112122122111221222121121112122221211122121121211122221121211122111111111111111111111111", "positions_angstrom": [[1.392, 3.911, 11.673], [3.743, 7.962, 6.098], [7.626, 8.11, 12.073], [6.683, 7.696, 7.993], [7.736, 6.697, 11.261], [1.036, 7.527, 9.479], [6.507, 9.304, 11.869], [2.564, 5.381, 8.832], [7.82, 4.75, 7.151], [2.595, 2.684, 7.427], [5.491, 1.182, 6.264], [2.603, 2.819, 11.784], [4.823, 7.168, 14.889], [1.676, 9.743, 11.639], [6.122, 9.836, 10.371], [7.615, 5.301, 8.669], [2.109, 6.927, 8.407], [10.08, 1.79, 8.263], [6.36, 6.768, 10.412], [6.416, 6.373, 8.877], [4.412, 10.348, 8.226], [3.906, 3.559, 7.746], [4.159, 0.345, 6.69], [3.685, 0.803, 13.016], [5.226, 8.736, 12.658], [9.396, 4.462, 6.987], [5.283, 2.84, 12.352], [4.334, 1.248, 10.493], [6.806, 7.455, 6.381], [1.114, 6.364, 7.275], [6.284, 1.548, 8.761], [2.072, 2.208, 8.863], [2.573, 7.153, 5.246], [4.028, 4.717, 8.867], [5.128, 5.672, 8.214], [0.468, 3.595, 10.358], [9.991, 7.895, 9.503], [6.64, 1.864, 7.195], [7.368, 5.939, 6.125], [3.434, 7.262, 10.212], [0.099, 4.364, 14.5], [0.554, 3.794, 13.072], [0.166, 10.193, 11.267], [9.496, 8.738, 6.453], [3.752, 9.564, 5.798], [1.523, 3.654, 6.754], [3.963, 1.969, 11.877], [0.573, 2.206, 9.489], [4.311, 4.653, 10.479], [0.493, 5.216, 5.058], [7.571, 5.216, 11.998], [6.892, 3.44, 6.918], [0.279, 1.172, 10.687], [9.544, 8.254, 8.014], [1.056, 6.641, 5.683], [9.091, 6.82, 10.371], [9.849, 9.322, 10.229], [7.039, 0.116, 12.687], [3.296, 7.754, 7.662], [2.926, 1.389, 6.537], [8.011, 1.134, 6.798], [10.135, 3.159, 15.505], [3.444, 5.991, 11.119], [10.473, 7.84, 5.5], [5.292, 7.533, 5.765], [9.605, 1.288, 6.77], [10.063, 10.273, 6.388], [5.299, 0.441, 9.467], [0.107, 3.94, 6.05], [7.954, 8.522, 5.911], [10.096, 2.412, 5.661], [4.315, 7.638, 13.391], [5.95, 2.452, 20.321], [5.522, 1.048, 18.099], [1.914, 4.136, 22.125], [8.634, 0.634, 23.507], [10.305, 6.75, 16.102], [4.633, 7.64, 21.932], [3.387, 0.637, 23.517], [6.048, 2.386, 22.406], [4.205, 6.248, 12.585], [9.897, 0.757, 19.791], [7.753, 4.482, 15.49], [9.885, 4.139, 21.921], [0.536, 2.386, 20.324], [9.884, 0.637, 21.925], [4.683, 2.39, 23.883], [5.793, 9.187, 20.138], [4.633, 0.64, 21.929], [0.801, 5.887, 22.407], [8.994, 0.556, 14.924], [5.282, 9.505, 16.683], [8.79, 5.645, 19.51], [9.882, 7.638, 21.922], [1.914, 7.638, 22.127], [5.477, 7.471, 18.096], [9.932, 2.389, 23.881], [7.492, 9.388, 23.931], [7.491, 5.882, 23.936], [4.391, 7.688, 19.899], [6.048, 9.387, 22.409], [7.92, 0.419, 17.316], [7.668, 2.803, 16.528], [2.241, 2.387, 23.942], [1.775, 9.503, 17.874], [9.42, 1.639, 16.679], [6.612, 4.139, 18.677], [2.242, 9.387, 23.941], [9.193, 2.61, 18.636], [3.386, 7.637, 23.518], [7.163, 0.636, 22.115], [4.633, 4.144, 21.931], [1.913, 0.637, 22.128], [9.261, 5.341, 14.424], [0.8, 2.386, 22.41], [8.067, 8.047, 18.748], [6.716, 9.594, 18.385], [5.901, 6.019, 20.239], [9.932, 9.383, 23.881], [8.637, 7.633, 23.508], [10.265, 4.21, 19.707], [7.49, 2.384, 23.93], [7.124, 2.15, 18.64], [9.893, 7.499, 19.694], [0.8, 9.386, 22.41], [7.133, 6.102, 18.396], [7.164, 4.137, 22.116], [3.406, 5.873, 19.514], [6.192, 5.334, 16.596], [4.455, 3.048, 16.034], [7.16, 7.634, 22.123], [3.386, 4.136, 23.518], [9.932, 5.884, 23.878], [8.636, 4.134, 23.506], [0.634, 5.984, 20.319], [8.613, 5.903, 16.828], [4.683, 5.887, 23.893], [1.064, 5.436, 15.275], [2.24, 5.887, 23.938], [4.953, 4.146, 19.881], [2.962, 8.882, 19.27], [0.342, 7.718, 17.845], [4.685, 9.389, 23.887], [6.046, 5.884, 22.414], [7.656, 2.957, 13.66], [9.744, 10.08, 12.594], [2.477, 10.049, 13.154], [1.294, 0.037, 14.404], [10.164, 9.899, 14.243], [5.815, 0.975, 15.043], [2.667, 4.904, 18.207], [7.259, 1.14, 14.127], [2.942, 8.459, 13.678], [3.559, 3.463, 18.658], [10.005, 8.363, 15.027], [6.036, 4.781, 14.25], [3.449, 5.648, 16.776], [1.996, 5.387, 11.615], [7.934, 0.491, 19.698], [4.699, 4.75, 15.714], [0.213, 0.474, 17.834], [4.395, 7.923, 16.518], [2.67, 8.318, 16.539], [0.248, 9.39, 20.064], [6.516, 4.009, 12.741], [0.968, 4.578, 18.118], [2.962, 0.46, 16.994], [4.571, 1.066, 16.57]]}, "structure_after_r2SCAN": {"cell_angstrom": [10.5, 10.5, 29.0], "elements": "Si Si O O Si O Si O Si Si O O O O O O Si O O Si O O Si O O O O O Si O O O O Si O O Si Si O O Si O Si Si O O Si Si O O O O O O Si O O O O O O O Si O O Si O Si Si O O Si O O O Hf Hf O Hf Hf O Hf Hf O O O O O O Hf O O O O O O O O O Hf Hf O O O Hf Hf O O O Hf O O O O Hf O Hf O O Hf Hf O Hf Hf Hf Hf O O O O O Hf O Hf O O O O O Hf O O O Hf O O Ge O Ge O Ge Ti O O O O O O O Ti O Ti O O Ge O O Ti", "tags": "101011110001111000100001101100000001100111100011101010011100011000010001112212221112122122111221222121121112122221211122121121211122221121211122111111111111111111111111", "positions_angstrom": [[1.463, 3.969, 11.666], [3.743, 7.962, 6.098], [7.67, 8.172, 12.042], [6.683, 7.696, 7.993], [7.782, 6.755, 11.233], [1.09, 7.576, 9.48], [6.566, 9.372, 11.851], [2.582, 5.419, 8.871], [7.82, 4.75, 7.151], [2.595, 2.684, 7.427], [5.491, 1.182, 6.264], [2.652, 2.854, 11.819], [4.959, 7.383, 14.903], [1.775, 9.892, 11.64], [6.146, 9.872, 10.359], [7.615, 5.301, 8.669], [2.109, 6.927, 8.407], [10.08, 1.79, 8.263], [6.395, 6.791, 10.408], [6.416, 6.373, 8.877], [4.412, 10.348, 8.226], [3.906, 3.559, 7.746], [4.159, 0.345, 6.69], [3.835, 0.901, 13.044], [5.287, 8.837, 12.663], [9.396, 4.462, 6.987], [5.351, 2.98, 12.38], [4.392, 1.32, 10.51], [6.806, 7.455, 6.381], [1.114, 6.364, 7.275], [6.284, 1.548, 8.761], [2.072, 2.208, 8.863], [2.573, 7.153, 5.246], [4.028, 4.717, 8.867], [5.128, 5.672, 8.214], [0.526, 3.633, 10.365], [10.038, 7.938, 9.5], [6.64, 1.864, 7.195], [7.368, 5.939, 6.125], [3.556, 7.344, 10.331], [0.221, 4.696, 14.425], [0.631, 3.931, 13.082], [0.232, 10.244, 11.29], [9.496, 8.738, 6.453], [3.752, 9.564, 5.798], [1.523, 3.654, 6.754], [4.057, 2.071, 11.89], [0.574, 2.23, 9.496], [4.346, 4.677, 10.479], [0.493, 5.216, 5.058], [7.658, 5.282, 11.971], [6.892, 3.44, 6.918], [0.243, 1.227, 10.711], [9.544, 8.254, 8.014], [1.056, 6.641, 5.683], [9.137, 6.862, 10.349], [9.93, 9.35, 10.259], [7.131, 0.183, 12.661], [3.296, 7.754, 7.662], [2.926, 1.389, 6.537], [8.011, 1.134, 6.798], [10.107, 3.594, 15.497], [3.545, 6.039, 11.168], [10.473, 7.84, 5.5], [5.292, 7.533, 5.765], [9.605, 1.288, 6.77], [10.063, 10.273, 6.388], [5.298, 0.46, 9.467], [0.107, 3.94, 6.05], [7.954, 8.522, 5.911], [10.096, 2.412, 5.661], [4.383, 7.733, 13.39], [6.187, 2.93, 20.359], [5.776, 1.438, 18.104], [2.158, 4.626, 22.158], [8.877, 1.125, 23.54], [10.62, 7.012, 16.231], [4.876, 8.131, 21.964], [3.631, 1.127, 23.549], [6.292, 2.876, 22.439], [4.287, 6.288, 12.671], [10.147, 1.232, 19.811], [8.04, 4.778, 15.502], [10.128, 4.629, 21.953], [0.782, 2.877, 20.349], [10.127, 1.128, 21.957], [4.927, 2.88, 23.916], [6.053, 9.637, 20.156], [4.876, 1.131, 21.961], [1.044, 6.377, 22.439], [9.212, 0.829, 14.916], [5.512, 9.85, 16.688], [9.017, 6.082, 19.552], [10.126, 8.128, 21.954], [2.157, 8.129, 22.159], [5.74, 7.876, 18.122], [10.175, 2.88, 23.914], [7.735, 9.878, 23.963], [7.734, 6.373, 23.968], [4.658, 8.146, 19.928], [6.292, 9.877, 22.441], [8.161, 0.738, 17.316], [7.844, 3.148, 16.62], [2.484, 2.877, 23.975], [2.024, 9.919, 17.894], [9.58, 1.961, 16.674], [6.787, 4.583, 18.68], [2.485, 9.878, 23.974], [9.421, 3.031, 18.667], [3.629, 8.127, 23.551], [7.406, 1.127, 22.148], [4.877, 4.634, 21.964], [2.156, 1.127, 22.161], [9.411, 5.687, 14.32], [1.044, 2.877, 22.443], [8.322, 8.454, 18.745], [6.947, 9.981, 18.38], [6.14, 6.477, 20.278], [10.176, 9.873, 23.914], [8.88, 8.124, 23.54], [10.494, 4.678, 19.721], [7.733, 2.875, 23.962], [7.337, 2.58, 18.682], [10.132, 7.966, 19.732], [1.043, 9.876, 22.442], [7.391, 6.506, 18.39], [7.407, 4.627, 22.149], [3.646, 6.358, 19.527], [6.487, 5.76, 16.549], [4.716, 3.418, 16.122], [7.403, 8.125, 22.156], [3.629, 4.627, 23.55], [10.175, 6.374, 23.911], [8.88, 4.624, 23.538], [0.865, 6.443, 20.351], [8.916, 6.18, 16.872], [4.926, 6.378, 23.925], [1.247, 5.699, 15.209], [2.483, 6.378, 23.97], [5.171, 4.616, 19.919], [3.229, 9.345, 19.288], [0.62, 8.124, 17.915], [4.928, 9.88, 23.92], [6.289, 6.375, 22.447], [7.829, 3.042, 13.559], [9.856, 10.084, 12.655], [2.608, 10.165, 13.14], [1.467, 0.212, 14.406], [10.336, 10.085, 14.299], [6.06, 1.278, 15.044], [2.898, 5.369, 18.243], [7.462, 1.269, 14.038], [3.003, 8.552, 13.669], [3.709, 3.912, 18.776], [10.181, 8.615, 15.198], [6.278, 4.928, 14.281], [3.732, 6.043, 16.821], [2.089, 5.435, 11.631], [8.19, 0.929, 19.708], [4.974, 5.115, 15.738], [0.446, 0.897, 17.849], [4.629, 8.254, 16.524], [2.923, 8.698, 16.574], [0.497, 9.852, 20.098], [6.634, 4.101, 12.762], [1.171, 5.154, 18.087], [3.22, 0.845, 16.986], [4.837, 1.442, 16.555]]}, "run_times": ["melt and quench of 2 cells with the learned potential PET-MAD, 64 runs (168 atoms): 2,103 to 5,665 s each on 4 vCPUs (AMD EPYC, Intel Xeon).", "r²SCAN relaxation, 126 runs (168 atoms): 106 to 608 s each on 16 vCPUs (AMD EPYC, Intel Xeon).", "HSE06 single point, 4 runs (168 atoms): 455 to 755 s each on 16 vCPUs (AMD EPYC)."]}